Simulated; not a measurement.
{"formula": "K3ZnH5", "space_group": "I4/mcm", "property": "lattice thermal conductivity", "of": {"temperature_K": 300}, "method": {"name": "the phonons' Boltzmann equation with three-phonon, four-phonon and isotope scattering, and wave-like tunnelling between branches, on forces from r²SCAN", "program": "The DFT code, phono3py 4.13 and FourPhonon 1.3, with our own scripts for the force constants", "known_error": "In our tests near 300 K, some in PBEsol, crystals that were too anharmonic for this method or had imaginary modes came out at 0.3 to 4 times the measured value."}, "notes": ["An element's sites are numbered in the order in which the structure lists them.", "Wavevectors q are in the reciprocal axes of the conventional cell.", "The remaining notes are on the crystal's structure and ground state.", "The gap in r²SCAN is typically 20 to 30% too narrow, by our tests."], "caution": "Some of these results are doubtful; see the notes after them.", "structure": {"cell": {"a": 7.462, "c": 11.124}, "sites": [["K", "4a", 0, 0, 0.25], ["K", "8h", 0.179, 0.679, 0], ["Zn", "4b", 0, 0.5, 0.25], ["H", "4c", 0, 0, 0], ["H", "16l", 0.125, 0.625, 0.3379]], "relaxed_in": "r²SCAN", "starting_structure": "a measured one, of the deuterated compound, from the Crystallography Open Database"}, "values": {"conductivity_W_per_m_K": null}, "ground_state": {"method": "r²SCAN", "program": "dft", "energy_above_hull_meV_per_atom": 0, "magnetic_order": "none"}, "notes_on_the_results": {"notes": ["The conductivity isn't settled, since the calculation gives its phonons a mean width of 14.6% of their frequencies, which is too wide for the method, whose limit is 8%. That width may be the method's error, since the crystal has stiff bonds, with phonons up to 1589 cm⁻¹, and where such bonds swing, as in a molecular ion, this method can overstate four-phonon scattering. Without four-phonon scattering, whose calculated rates are unsure once they are so high, the mean width would be 5.3%. The fitted force constants give no imaginary phonon.", "The solution itself came to 0.98 W/(m K), as a mean over directions. That and the figures below may be far off, and count as no values. In our tests, crystals that were too anharmonic mostly came out at 0.4 to 0.9 times their measured conductivities, but CuI at 4 times. The force constants were fitted to the forces in 66 randomly displaced supercells, with Born charges found by perturbation theory with r²SCAN.", "By direction, the solution came to 0.89 W/(m K) in the plane of a and b, and 1.17 along c.", "The heat capacity is 1.60 MJ/(m³ K). In displacements as large as classical thermal motion's, the cubic forces are 27% of the harmonic ones. The strongest bonds set that figure, which says little of a loosely held atom. Over all the modes, most of which carry little heat, the phonons' widths are on average 14.6% of their frequencies, and would be 5.3% without four-phonon scattering. Four-phonon collisions make 29% of the scattering of those that carry the heat.", "Half of the heat is carried by phonons below 47 cm⁻¹, and nine tenths below 118, in a spectrum that reaches 1589 and whose widest gap runs from 777 to 1485. Half is carried by free paths of over 5.8 nm, in modes that hold 1.5% of the heat capacity. Half is carried by phonons that are faster than 2.2 km/s, and half by those that live longer than 2.6 ps. These medians follow whichever modes still carry the heat, so more scattering can raise them.", "By frequency, in steps of 20 cm⁻¹ from zero, the shares of the heat are 8, 36, 19, 13, 7, 8, 5 and 1%, with 4% above 160. By branch, counted from the lowest at each wavevector, the first 6 carry 24, 23, 19, 2, 6 and 1%, and the other 48 together 25%.", "These are the 8 modes with the largest shares of the heat on this mesh of 490 wavevectors, each with its number of equivalent wavevectors, its frequency, speed and lifetime, and their joint share: branch 3 at q = (0, 0, 1/5), ×2, 26 cm⁻¹, 4.3 km/s, 19 ps, 5.3%; branch 1 at q = (1/7, 0, 0), ×4, 17 cm⁻¹, 2.6 km/s, 18 ps, 3.9%; branch 3 at q = (1/7, 0, 0), ×4, 24 cm⁻¹, 3.7 km/s, 6.8 ps, 3.1%; branch 2 at q = (1/7, 0, 1/5), ×8, 23 cm⁻¹, 2.6 km/s, 8.3 ps, 3.0%; branch 3 at q = (1/7, 0, 1/5), ×8, 37 cm⁻¹, 4.0 km/s, 3.0 ps, 2.7%; branch 1 at q = (1/7, 0, 1/5), ×8, 20 cm⁻¹, 2.2 km/s, 9.4 ps, 2.6%; branch 3 at q = (1/7, 1/7, 0), ×4, 36 cm⁻¹, 3.8 km/s, 6.0 ps, 2.5%; branch 2 at q = (1/7, 0, 0), ×4, 17 cm⁻¹, 2.7 km/s, 7.9 ps, 1.9%. The modes nearest Γ also stand for the longer waves that the mesh misses, so their shares, and those of the lowest frequencies, depend on the mesh. The four-phonon rates are sampled at random, so the lifetime and share of a mode that is scattered mostly that way can be far off.", "It would be 38% higher without four-phonon scattering, the same with one isotope of each element, and the same by relaxation times. Tunnelling between modes gives 36% of it, or 0.36 W/(m K), which is left out of the shares of the heat above. Our own correction for the longest sound waves, which phono3py's mesh samples poorly, gives 8% of the conductivity. In grains of 100 nm, whose walls scatter every phonon, it is 0.91 W/(m K), or 93% as much. That includes 0.36 W/(m K) of tunnelling, which was calculated again with the walls' scattering added to the modes' widths. Of the heat in those grains, tunnelling aside, half is carried below 50 cm⁻¹ and nine tenths below 123, and the lowest three branches carry 61%. With tunnelling, the conductivity within such a grain is 0.83 W/(m K) along a, 0.83 along b and 1.07 along c. Tunnelling isn't calculated again for the mean values without four-phonon scattering and with one isotope of each element, but is held at 0.36 W/(m K).", "By the fitted force constants, the lowest optical mode at Γ is 48 cm⁻¹, with 79% of its kinetic energy on K (40% on K1 and 39% on K2) and 19% on Zn; and the lowest mode of the waves that double the cell, at q = (1/2, 0, 1/2), is 51 cm⁻¹, with 69% of its kinetic energy on K (35% on K2 and 34% on K1) and 29% on Zn. A mode can be low because its atoms are heavy, so these shares needn't show which atom is held most loosely.", "At 300 K its phonons are strongly damped. Heat then also shifts their frequencies, which is left out, and can change the value by a third or more. The widths and the four-phonon share may be too high, and the conductivity too low, since the crystal has stiff bonds, with phonons up to 1589 cm⁻¹, and where such bonds swing, as in a molecular ion, this method can overstate four-phonon scattering. Hydrogen's zero-point motion is large, and its effect on the force constants is left out. In our test, r²SCAN gave LiH 1.5 times its measured conductivity, and NaH 3 times a pressed pellet's.", "A separate calculation of its harmonic spectrum, by frozen waves, found no imaginary mode at its own wavevectors."]}, "run_times": {"this_property": ["Drawing of randomly displaced supercells: 1 s on 4 vCPUs (AMD EPYC).", "r²SCAN single point, 70 runs: from 9 s (54 atoms, 9 k-points) to 23 s (90 atoms, 12 k-points) on 16 vCPUs (AMD EPYC), summing to 16 min.", "r²SCAN DFPT permittivity and Born charges with their ground state (18 atoms, 3×3×3 k-mesh, further k-points of its own for the field's response): 9 s on 16 vCPUs (AMD EPYC).", "phono3py and FourPhonon, phonon Boltzmann transport with three-phonon scattering and randomly sampled four-phonon processes, after a fit of force constants to given forces (18 atoms, 490 three-phonon q-points): 3.5 min on 16 vCPUs (AMD EPYC).", "Together these used 5.3 vCPU-hours."]}}